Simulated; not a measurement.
{"property": "core-level binding energies and their shifts (XPS)", "surface": "bare cubic TaN(100), distorted", "species": "H2O2 (hydrogen peroxide), adsorbed whole. 1 of its O is bonded to 1 Ta of the surface. It donates 1 hydrogen bond.", "series": ["Core levels after adsorption of oxidants on bare cubic TaN(100), distorted, changing the oxidant"], "slab": "The slab was cut from the bulk crystal, with 3 atomic layers. The lowest is held at the bulk's places. The best arrangements from annealing with the learned potential PET-MAD-S were at most 0.01 eV lower in DFT. Here its cell has 48 Ta, 48 N, 2 O and 2 H in all, on 1.54 nm², which makes 0.65 of the added species per nm². Real cubic TaN has vacancies. This perfect, thin slab distorts, which lifts one top N in four and lowers the energy by about 0.17 eV for each top Ta. That pattern is this cell's, not a measured one, and an adsorbate can change it. The clean face is metastable, as a rearranged form of a slab of 64 atoms lies about 0.9 eV lower in r²SCAN+rVV10.", "definition": "A binding energy is the energy that takes one electron out of that atom's core shell, with the other electrons relaxed and the nuclei held, as in the main line of an X-ray photoelectron spectrum (XPS). It counts from the Fermi level. For a shift from a gas, the clean face's work function is added. A shift is this line less the other, so that a positive one is a higher binding energy. Its initial-state part is the change in the depth of the shell's Kohn–Sham level without a hole, and its final-state part is the rest, which is negative where the hole is better screened. Satellites, multiplets and vibrations are left out.", "method": "Plane-wave PAW DFT in VASP 6.6.1, in r²SCAN, RPBE and PBEsol, all on that one structure, with a cutoff of 450 eV, real-space projectors, Gaussian smearing of 0.15 eV, a Γ-centred 3×3 mesh, and the Coulomb kernel cut off across the vacuum. The PAW files are Ta_pv, N_GW, O and H. Each energy is the difference of two self-consistent total energies, with and without the hole (ΔSCF). The hole is spherical and has no spin, and the rest of the core is frozen. The runs have no spin. The electron goes to the Fermi level. Our own classical correction, for a charge and its mirror image with the calculated dipole, takes out the repulsion of the hole's periodic images. Charges are Bader's, from critic2, and count the hole's own. They're only a rough guide to a shift, since a hole makes its atom's basin swell, and the border between two atoms of one element moves easily. So a species' gain of Bader electrons overstates what the hole draws from the slab, most of all where its atom is bonded to the surface. A bond here is a distance within about 0.4 Å of the sum of two covalent radii.", "scale": "The calculation gives only differences, so each functional is made to match one measured line of each element, which no shift depends on: O 1s at 539.9 eV in H2O gas (as given by Ozaki et al., 2016); Ta 4f7/2 at 21.6 eV from the Fermi level in tantalum (as given by the X-Ray Data Booklet); N 1s at 405.52 eV in NH3 gas (as given by Jana and Herbert, 2023).", "known_errors": "Our lab check was on faces of metals, clean and with atoms or small molecules. r²SCAN missed 19 measured shifts of the substrate's own top atoms by 0.07 eV on average, or 20% of their mean size (RPBE by 0.06 eV and PBEsol by 0.06 eV), and by 0.1 at most, and had the right sign in 15 of the 15 of 0.2 eV or more. It missed 34 binding energies by 0.20 eV on average, or 0.05% (RPBE by 0.26 eV and PBEsol by 0.27 eV), and by 0.7 at most. In a change of those from one species or surface to another it missed by 0.29 eV, or 23% of the changes' mean size. That met our own marks. It had no case like this one, with such a species on this sort of substrate, so these values' errors may be larger. The scale of Ta is set in a metallic crystal, and carries over to other materials less well. On such scales r²SCAN's binding energies of gases were off from measurements by -0.1 to +0.1 eV for Sn, -1.2 to -0.3 eV for Ti, -1.1 to -0.3 eV for Cr, +0.3 to +0.4 eV for Fe and +0.2 to +0.9 eV for Co (at most 0.3%), and no other element was tested. A distance between such a line and another element's has that error too, and shifts between like compounds should be surer. On the molecules by which we chose the PAW files, r²SCAN's shifts differed on average from those of all-electron PySCF, whose whole core relaxes, by 0.03 eV for O (2%; 8 molecules; 0.05 eV in the final-state part alone), 0.19 eV for Ta (6%; 3 molecules; 0.07 eV in the final-state part alone) and 0.04 eV for N (1%; 8 molecules; 0.02 eV in the final-state part alone). In tests on Al, Cu or Ru, a line moved by 0.02 eV on average and 0.07 at most with the holes twice as far apart, at the same coverage (6 holes, in PBEsol); by 0.01 eV on average and 0.02 at most with a finer k-mesh (6 holes, in PBEsol); by 0.04 eV on average and 0.14 at most with a cutoff of 600 eV and exact projectors (6 holes, in r²SCAN). At the top of a tall species the holes' distance moved one by 0.11 eV. No thicker slab of a metal was tested. No shift of a surface species from a free molecule was checked against measurements, and such a one also has the error of the face's vacuum level. The lines are for this coverage, and include the field of the species in the other cells. In three PBEsol tests outside metals, a quarter of the coverage moved a line by 0.14 to 0.37 eV, or 14 to 27% of the species' change to the vacuum level. A line also depends on its structure: bonds 0.02 Å shorter moved one molecule's Hf 4f by 0.22 eV.", "substrate": {"about": "Its own lines are of a hole in a supercell of 128 atoms of the bulk crystal, at the slab's calculated lattice. The scales' crystals have lattices of their own, so even a pure metal's line can differ a little from the one that sets its scale.", "doubt": "Ta's levels in the clean slab's middle lie 0.8 eV higher than the bulk's, from the Fermi level in r²SCAN. So the slab is probably too thin, or too distorted, and its lines and shifts may be off by as much.", "binding_energy_eV": {"Ta 4f7/2": {"r²SCAN": 24.02, "RPBE": 23.92, "PBEsol": 23.89}, "N 1s": {"r²SCAN": 398.42, "RPBE": 398.45, "PBEsol": 398.64}}, "clean_face's_work_function_eV": {"r²SCAN": 3.28, "RPBE": 3.18, "PBEsol": 3.49}, "work_function_with_the_species_in_r²SCAN_eV": 3.37}, "lines": [{"line": "O 1s", "atom": "O1", "which_is": "O in H2O2, bonded to H and O, and to Ta of the surface", "atoms_like_it_with_itself": 1, "bond_lengths_ang": {"H": [0.97], "O": [1.46], "surface Ta": [2.26]}, "height_over_the_clean_face's_outermost_heavy_atom_ang": 1.6, "binding_energy_eV": {"r²SCAN": 533.8, "RPBE": 533.63, "PBEsol": 533.73}, "shifts": [{"from": "free H2O2's O bonded to H and O", "eV": {"r²SCAN": -3.79, "RPBE": -4.04, "PBEsol": -3.75}, "initial-state_part_in_r²SCAN_eV": 1.34, "final-state_part_in_r²SCAN_eV": -5.13}], "in_r²SCAN": {"bader_charge_without_and_with_the_hole_e": [-0.73, -0.62], "species'_gain_of_bader_electrons_with_the_hole": 0.93, "correction_for_the_hole's_images_already_included_eV": 0.0}}, {"line": "O 1s", "atom": "O2", "which_is": "O in H2O2, bonded to H and O", "atoms_like_it_with_itself": 1, "bond_lengths_ang": {"H": [1.01], "O": [1.46]}, "hydrogen_bonds": ["donated to N, 1.76 Å from the H"], "height_over_the_clean_face's_outermost_heavy_atom_ang": 2.5, "binding_energy_eV": {"r²SCAN": 531.93, "RPBE": 531.82, "PBEsol": 531.87}, "shifts": [{"from": "free H2O2's O bonded to H and O", "eV": {"r²SCAN": -5.67, "RPBE": -5.85, "PBEsol": -5.61}, "initial-state_part_in_r²SCAN_eV": 0.09, "final-state_part_in_r²SCAN_eV": -5.76}], "in_r²SCAN": {"bader_charge_without_and_with_the_hole_e": [-0.6, -0.56], "species'_gain_of_bader_electrons_with_the_hole": 1.02, "correction_for_the_hole's_images_already_included_eV": 0.0}}, {"line": "Ta 4f7/2", "atom": "Ta3", "which_is": "surface Ta bonded to 5 N, and to O of the species", "atoms_like_it_with_itself": 1, "bond_lengths_ang": {"N": [2.2, 2.24, 2.24, 2.25, 2.31], "species O": [2.26]}, "height_over_the_clean_face's_outermost_heavy_atom_ang": -0.6, "binding_energy_eV": {"r²SCAN": 23.88, "RPBE": 23.74, "PBEsol": 23.71}, "shifts": [{"from": "the substrate's own line", "eV": {"r²SCAN": -0.14, "RPBE": -0.17, "PBEsol": -0.18}, "initial-state_part_in_r²SCAN_eV": -0.28, "final-state_part_in_r²SCAN_eV": 0.14}], "in_r²SCAN": {"bader_charge_without_and_with_the_hole_e": [1.81, 1.3], "correction_for_the_hole's_images_already_included_eV": 0.0}}], "agreement_of_the_functionals": {"shifts_whose_sign_they_agree_on": 3, "shifts_whose_sign_they_disagree_on": 0, "their_mean_span": "0.18 eV, or 6% of the shifts' mean size"}, "clean_face's_top_atoms'_binding_energies_in_r²SCAN_eV": ["Ta bonded to 5 N, 0.7 Å deep: 23.85"], "structure": {"about": "In Å, with z along the outward normal. The atoms with lines are numbered, and the rest of the species and the slab's nearest atoms follow.", "cell_ang": [[12.409, 0.0, 0.0], [0.0, 12.409, 0.0], [0.0, 0.0, 18.0]], "atoms": ["O1 0.00 0.00 0.00", "O2 0.72 -0.91 0.89", "Ta3 0.27 -0.24 -2.23", "H 0.40 0.86 0.24", "H 1.29 -1.37 0.19", "N 1.75 -1.74 -1.46", "N 0.13 -0.35 -4.43", "N 1.76 1.41 -1.96", "N -1.42 -1.72 -2.15", "N -1.35 1.40 -2.15", "Ta 3.13 -0.29 -2.25", "Ta 0.31 -3.16 -2.27", "Ta 1.57 1.38 -4.30", "Ta 1.80 -1.71 -4.28", "Ta -1.16 1.39 -4.33", "Ta -1.59 -1.71 -4.34", "Ta 0.29 3.04 -2.28", "Ta -3.06 -0.09 -2.28", "Ta 3.15 -3.14 -2.26", "N 0.11 -3.08 -4.40"]}, "run_times": ["the ground state of a slab in VASP, in PBEsol and then RPBE and then r²SCAN (100 atoms): 1,917 s on 16 vCPUs (AMD EPYC).", "a core hole of a slab in VASP, in PBEsol and then RPBE and then r²SCAN, 3 runs (100 atoms): 2,164 to 2,888 s each on 16 vCPUs (AMD EPYC)."]}